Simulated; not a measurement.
{"formula": "YBr3", "space_group": "R-3", "property": "lattice thermal conductivity", "of": {"temperature_K": 300}, "method": {"name": "the phonons' Boltzmann equation with three-phonon, four-phonon and isotope scattering, and wave-like tunnelling between branches, on forces from r²SCAN+rVV10", "program": "The DFT code, phono3py 4.13 and FourPhonon 1.3, with our own scripts for the force constants", "known_error": "In our test of r²SCAN+rVV10 near 300 K on 14 crystals of layers or chains, and none of molecules, it was typically a factor of 1.4 from the measured value, and mostly too high."}, "notes": ["The conductivity is a mean over directions, for the perfect lattice as it is at 0 K, whether or not that survives to this temperature.", "The force constants were fitted to the forces in 170 randomly displaced supercells, with Born charges found by perturbation theory with r²SCAN.", "Across weak bonds the value is the least sure: in three layered crystals, other random supercells moved it by 11 to 24%, and the ratio of the best direction to the worst by up to 37%.", "The strongest bonds set the cubic forces' share, which says little of a loosely held atom.", "The carriers' medians are weighted by the heat that each mode carries, and that of the free path needn't be the product of the other two. These medians follow whichever modes still carry the heat, so more scattering can raise them.", "The carriers' speed along a direction is only its part that way, and the figures that name no direction are of the mean.", "Branches are counted from the lowest at each wavevector.", "The phonons' mesh has 1,089 wavevectors, and a listed mode's share of the heat is that of all its equivalent wavevectors together. The modes nearest Γ also stand for the longer waves that the mesh misses, so their shares, and those of the lowest frequencies, depend on the mesh. The four-phonon rates are sampled at random, so the lifetime and share of a mode that is scattered mostly that way can be far off.", "Tunnelling between branches is in the conductivity, and is left out of the shares of the heat and of the medians.", "Wavevectors q are in the reciprocal axes of the conventional cell.", "The remaining notes are on the crystal's structure and ground state.", "The gap of a halide in r²SCAN+rVV10 is typically 25 to 35% too narrow, by our tests."], "caution": "Some of these results are doubtful; see the notes after them.", "values": {"conductivity_W_per_m_K": 0.89, "conductivity_by_axis_W_per_m_K": {"a": 1.1, "b": 1.1, "c": 0.42}, "isotopically_pure_conductivity_W_per_m_K": 0.9, "conductivity_in_100_nm_grains_W_per_m_K": 0.75, "conductivity_by_axis_within_one_100_nm_grain_W_per_m_K": {"a": 0.95, "b": 0.95, "c": 0.36}, "frequency_below_which_heat_is_carried_in_100_nm_grains_cm-1": {"50%": 31, "90%": 99}, "percent_of_heat_by_the_lowest_three_branches_in_100_nm_grains": 68, "lattice_thermal_diffusivity_mm2_per_s": 0.76, "isochoric_heat_capacity_MJ_per_m3_K": 1.17, "heat_carriers": {"median_free_path_nm": 11, "median_speed_km_per_s": 1.3, "median_lifetime_ps": 7.6, "percent_of_heat_capacity_that_carries_half_the_heat": 2.6}, "heat_carriers_along_the_best_direction": {"median_speed_km_per_s": 1.0, "median_lifetime_ps": 7.4, "percent_of_heat_capacity_that_carries_half_the_heat": 1.8}, "heat_carriers_along_the_worst_direction": {"median_speed_km_per_s": 0.95, "median_lifetime_ps": 11, "percent_of_heat_capacity_that_carries_half_the_heat": 0.63}, "frequency_below_which_heat_is_carried_cm-1": {"50%": 28, "90%": 88}, "percent_of_heat_by_frequency_cm-1": {"0 to 20": 30, "20 to 40": 40, "40 to 60": 11, "60 to 80": 8, "80 to 100": 2, "100 to 120": 0, "120 to 140": 1, "140 to 160": 0, "160 to 180": 0, "180 to 200": 2, "over 200": 5}, "percent_of_heat_by_branch": {"1": 19, "2": 25, "3": 28, "4": 2, "5": 3, "6": 1, "7 to 24": 21}, "modes_that_carry_the_most_heat": [{"branch": 3, "at": "q = (1/11, 0, 0)", "equivalent_wavevectors": 6, "frequency_cm-1": 13, "speed_km_per_s": 2.6, "lifetime_ps": 58, "percent_of_heat": 6.6}, {"branch": 2, "at": "q = (1/11, 0, 0)", "equivalent_wavevectors": 6, "frequency_cm-1": 7, "speed_km_per_s": 1.3, "lifetime_ps": 71, "percent_of_heat": 2.0}, {"branch": 3, "at": "q = (1/11, 1/11, 0)", "equivalent_wavevectors": 6, "frequency_cm-1": 22, "speed_km_per_s": 2.4, "lifetime_ps": 21, "percent_of_heat": 1.6}, {"branch": 2, "at": "q = (1/11, 0, 1/3)", "equivalent_wavevectors": 6, "frequency_cm-1": 12, "speed_km_per_s": 1.5, "lifetime_ps": 35, "percent_of_heat": 1.4}, {"branch": 2, "at": "q = (0, 1/11, 1/3)", "equivalent_wavevectors": 6, "frequency_cm-1": 12, "speed_km_per_s": 1.5, "lifetime_ps": 34, "percent_of_heat": 1.3}, {"branch": 3, "at": "q = (2/11, 0, 0)", "equivalent_wavevectors": 6, "frequency_cm-1": 25, "speed_km_per_s": 2.4, "lifetime_ps": 17, "percent_of_heat": 1.3}, {"branch": 3, "at": "q = (1/11, 0, 1/3)", "equivalent_wavevectors": 6, "frequency_cm-1": 16, "speed_km_per_s": 2.1, "lifetime_ps": 17, "percent_of_heat": 1.3}, {"branch": 3, "at": "q = (0, 1/11, 1/3)", "equivalent_wavevectors": 6, "frequency_cm-1": 16, "speed_km_per_s": 2.1, "lifetime_ps": 16, "percent_of_heat": 1.2}], "heat_capacity_weighted_anharmonic_linewidth_percent_of_frequency": 2.7, "cubic_forces_at_classical_thermal_displacements_percent_of_harmonic": 22, "four_phonon_percent_of_heat_carrying_phonons_scattering": 25, "tunnelling_percent_of_conductivity": 10}, "structure": {"cell": {"a": 7.064, "c": 18.998}, "sites": [["Y", "6c", 0, 0, 0.1663], ["Br", "18f", 0.0009, 0.3501, 0.4163]], "relaxed_in": "r²SCAN+rVV10", "starting_structure": "a calculated one from the Materials Cloud three-dimensional crystals database, as copied in the data set Massive Atomic Diversity"}, "ground_state": {"method": "r²SCAN+rVV10", "program": "dft", "energy_above_hull_meV_per_atom": 0, "magnetic_order": "none"}, "notes_on_the_results": {"notes": ["The conductivity would be 36% higher without four-phonon scattering, and 2% lower in the relaxation-time approximation.", "Our own correction for the longest sound waves, which phono3py's mesh samples poorly, gives 7% of the conductivity.", "The grains' walls are taken to scatter every phonon. The conductivity in grains includes 0.09 W/(m K) of tunnelling, which was calculated again with the walls' scattering added to the modes' widths. The values by axis within one grain include tunnelling.", "Tunnelling isn't calculated again for the mean values without four-phonon scattering and with one isotope of each element, but is held at 0.09 W/(m K).", "By the fitted force constants, the lowest optical mode at Γ is 46 cm⁻¹, with 100% of its kinetic energy on Br; and the lowest mode of the waves that double the cell, at q = (0, 0, 3/2), is 20 cm⁻¹, moving the atoms mostly perpendicular to c, with 71% of its kinetic energy on Br and 29% on Y. Under 40 cm⁻¹ the fit can be off by tens of cm⁻¹, and can hide a weak instability. A mode can be low because its atoms are heavy, so these shares needn't show which atom is held most loosely.", "A separate calculation of its harmonic spectrum, by frozen waves, found no imaginary mode at its own wavevectors."]}, "run_times": {"this_property": ["Drawing of randomly displaced supercells: 2 s on 4 vCPUs (Intel Xeon).", "r²SCAN+rVV10 single point, 130 runs: from 9 s (24 atoms, 4 k-points) to 21 s (24 atoms, 9 k-points) on 4 vCPUs (AMD EPYC), summing to 30 min.", "r²SCAN+rVV10 single point, 44 runs (40 atoms): from 6 s to 14 s (both of those: 4 k-points) on 16 vCPUs (AMD EPYC), summing to 6.7 min.", "r²SCAN DFPT permittivity and Born charges with their ground state (8 atoms, 50 k-points, further k-points of its own for the field's response): 9 s on 16 vCPUs (AMD EPYC).", "phono3py and FourPhonon, phonon Boltzmann transport with three-phonon scattering and randomly sampled four-phonon processes, after a fit of force constants to given forces (8 atoms, 1,089 three-phonon q-points): 2.3 min on 16 vCPUs (Intel Xeon).", "Together these used 4.4 vCPU-hours."]}}